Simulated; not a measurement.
{"formula": "Cr3PtN", "space_group": "P-4m2", "property": "magnetocrystalline anisotropy and orbital moments", "method": {"name": "r²SCAN with spin–orbit coupling, in the projected form, by second variation, summed by tetrahedra, without the spins' canting", "program": "dft", "known_error": "On 20 ferromagnetic metals in our tests, given their measured structures and orders, it had the measured easy direction for 16 and the anisotropy constant within a factor of two for 10, but another order can reverse its sign. r²SCAN has no unique form for spins that can tilt. On 60 random magnets with small cells, in the DFT code but with smearing, older PAW data and coarser k-meshes, the spin–orbit part in its multicollinear form, which we trust less, differed from the projected form's by a median of 21%, and had the other sign for 6."}, "notes": ["With so heavy an element, second variation can be a third off a self-consistent result.", "The remaining notes are on the crystal's structure and ground state.", "A non-collinear magnetic order, of which none was calculated, may be lower.", "r²SCAN can give a metal moments that are too large, or that the real one lacks, and can choose the wrong order.", "r²SCAN puts the magnetic metals Cr, Fe and Co too low in energy beside many of their compounds, so this crystal's energy above the hull may be too high."], "structure": {"cell": {"a": 3.926, "c": 4.015}, "sites": [["Cr", "1a", 0, 0, 0], ["Cr", "2g", 0, 0.5, 0.473], ["Pt", "1b", 0.5, 0.5, 0], ["N", "1d", 0, 0, 0.5]], "relaxed_in": "r²SCAN", "starting_structure": "a calculated one from the Materials Project"}, "values": {"anisotropy_constant_MJ_per_m3": 12.1, "anisotropy_energy_meV_per_magnetic_atom": 1.6, "easy_axis": "c", "direction_is_clear_of_the_k_point_error": true, "orbital_moments_μB": {"spins along c": {"Cr2": -0.021, "Cr1": 0.007, "Pt": -0.012}, "spins along a": {"Cr2": 0.0, "Cr1": -0.01, "Pt": 0.002}}}, "ground_state": {"method": "r²SCAN", "program": "dft", "energy_above_hull_meV_per_atom": 18, "magnetic_order": "antiferromagnetic"}, "notes_on_the_results": {"notes": ["In the calculated order, spins are opposed in all of the Cr1–Cr2 pairs at 2.73 Å and in all of the Cr2–Cr2 pairs at 2.78 Å. An element's sites are numbered as they come in the structure. The real crystal's pattern can be another.", "Spin–orbit coupling is added to the collinear state by second variation. In r²SCAN the spin moments within atomic spheres are Cr2 ±2.35, Cr1 ±2.47 μB.", "The easy axis is c. Spins at right angles to it, along a, cost 1.55 meV per magnetic atom more, so K = 12.06 MJ/m³, to within about 0.16 from the k-points and how they are summed.", "In meV per magnetic atom, the energy along a less that along c is made of +1.52 from spin–orbit coupling in second variation with smearing, +0.03 from removing the smearing and +0.01 from the dipolar fields between the atoms (without a sample's shape). Half the change in each element's spin–orbit energy is Cr +0.03, Pt +1.36, N +0.00. That splits what two elements cause together equally between them, and would add up to the first part if second order were exact.", "Orbital moments are means over a site's atoms, projected on orthogonalised (Löwdin) atomic orbitals, in second variation, and positive where parallel to the atom's spin.", "The dipolar part is summed over the spin density of the run without spin–orbit coupling. It leaves out each atom's field on itself, taking an atom to be all the points that lie nearest to it.", "In its projected form, r²SCAN sees the spin density only along the direction that is being tested, so a tilt of the spins away from that direction has no exchange field. Symmetry lets the spins cant when they lie along some of these directions. The projected form leaves out the energy of that canting, which can exceed the whole anisotropy, and reverse its sign.", "The finest k-mesh has 3,456 points. The directions' energies are summed on it by tetrahedra, which have no smearing but converge more slowly with the k-mesh. The density, the spin and orbital moments and the elements' shares have a Gaussian smearing of 0.1 eV. The PAW data and the cutoff, of 627 eV, are the defaults of the DFT code.", "The anisotropy is for 0 K, and includes the dipolar energy. We haven't tested the orbital moments against measurements. The anisotropy belongs to the distorted crystal, and can be quite different in space group Pm-3m, with which the relaxation began.", "The remaining notes are on the crystal's structure and ground state.", "The crystal's relaxation began in space group Pm-3m with 5 atoms in the primitive cell, and didn't keep that symmetry."]}, "run_times": {"this_property": ["r²SCAN single point (10 atoms, 432 k-points, spin-polarised): 26 s on 4 vCPUs (Intel Xeon).", "NumPy and SciPy, dipolar sum over the spin density: 3 s on 4 vCPUs (Intel Xeon).", "r²SCAN single point with force-theorem magnetic anisotropy, continued from the converged state (10 atoms, 432 k-points, 3,456-point k-mesh for the non-self-consistent bands, spin-polarised): 4.5 min on 4 vCPUs (Intel Xeon).", "Together these used 20 vCPU-minutes."]}}